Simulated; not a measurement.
{"formula": "Ac3CoO6", "space_group": "Cmc2_1", "property": "magnetic ground state among collinear orders", "method": {"name": "r²SCAN+U (U = 2.3 eV on Co)", "program": "dft", "known_error": "On oxides and halides with a U in our tests, it told rightly whether a magnet has a net moment or is an antiferromagnet in 158 of 184, missed measured ordered moments by 0.3 μB on average, and gave an order to 10 of 11 that really have none."}, "notes": ["The moments are spins alone, and a site's is that within a sphere whose radius is about 0.4 of its atom's shortest bond.", "A label such as O1 counts that element's sites, in the structure's order.", "The values with spin–orbit coupling rest on a further run, with no atom moved and the spins started along c. All the others leave it out.", "In our tests on oxides, the gap in r²SCAN with a U missed measured ones by 0.5 eV on average, and was about as often too wide as too narrow."], "caution": "Some of these results are doubtful; see the notes after them.", "structure": {"cell": {"a": 9.746, "b": 12.212, "c": 5.852}, "sites": [["Co", "4a", 0, 0.1862, 0], ["Ac", "4a", 0, 0.3933, 0.4264], ["Ac", "8b", 0.1966, 0.1108, 0.4638], ["O", "4a", 0, 0.0512, 0.1388], ["O", "4a", 0, 0.2143, 0.6921], ["O", "8b", 0.1485, 0.2579, 0.1637], ["O", "8b", 0.1588, 0.4892, 0.6993]], "relaxed_in": "r²SCAN+U (U = 2.3 eV on Co)", "starting_structure": "a calculated one from the Alexandria database"}, "values": {"magnetic_order": "ferromagnetic", "kind_of_order_is_decided_in_this_method": false, "net_moment_μB_per_formula_unit": 4.0, "magnetisation_T": 0.27, "site_moments_μB": {"Co": 2.79, "O1": 0.26, "O2": 0.21, "O3": 0.16}, "with_spin_orbit": {"sizes_of_spin_moments_μB": {"Co": 2.79, "O": {"from": 0.01, "to": 0.26}}, "net_spin_moment_μB_per_formula_unit": 3.99}, "without_it_on_the_same_k_points": {"sizes_of_spin_moments_μB": {"Co": 2.79, "O": {"from": 0.01, "to": 0.26}}, "net_spin_moment_μB_per_formula_unit": 4.0}, "list_of_orders": [{"order": "parallel spins", "energy_meV_per_magnetic_atom": 0}, {"order": "spins opposed in none of the Co–Co pairs at 5.41 Å and half at 5.89 Å", "energy_meV_per_magnetic_atom": 0.3}, {"order": "spins opposed in none of the Co–Co pairs at 5.41 Å and all at 5.89 Å", "energy_meV_per_magnetic_atom": 0.7}, {"order": "spins opposed in 1/4 of the Co–Co pairs at 5.41 Å and 1/4 at 5.89 Å", "energy_meV_per_magnetic_atom": 1.0}, {"order": "spins opposed in all of the Co–Co pairs at 5.41 Å and none at 5.89 Å", "energy_meV_per_magnetic_atom": 2.9}]}, "ground_state": {"method": "r²SCAN+U", "program": "dft", "energy_above_hull_meV_per_atom": 22}, "notes_on_the_results": {"notes": ["By their coarse meshes of k-points, the list's energies can be several meV off.", "The magnetic order is undecided, since the lowest states are too close to rank with confidence. One of them has opposed spins and no net moment, and the values are for another.", "This is the lowest state found from nine collinear starts. The list's distances and energies, per Co, are from rougher runs with fewer k-points, on the structure relaxed from parallel spins. With the full k-points, and relaxed only where that promised a gain, the best other state lies 0.3 meV per Co higher. In the rougher runs, an opposed order at +2.9 meV per Co has a gap in r²SCAN+U that is 0.06 eV wider than parallel spins'. The list leaves out further states, from +2.0 up.", "The electrons with a U may settle in several states, and this is the lowest that a search found in this cell."]}}